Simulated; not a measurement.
{"material": "amorphous Y₀.₈Ta₀.₂O₁.₇ on Si₃Ge", "family": "amorphous insulators on silicon, germanium and other cubic channels", "design": {"channel": "Si3Ge", "host": "Y", "guest": "Ta", "share": 0.2, "nitrogen": 0}, "what": "one periodic stack of amorphous Y₀.₈Ta₀.₂O₁.₇ and Si₃Ge(001), with two interfaces", "formula": "Ta8Y32Ge24O84Si64", "method": "A stack is periodic, with two abrupt interfaces on Si₃Ge(001), and has no native oxide, interlayer, hydrogen or fixed charge. The insulator has just enough extra anions to take the electrons of the faces' cut bonds. The channel is an unstrained, ordered cell of eight atoms, and not a random alloy. The insulator was melted and quenched between the faces by the learned potential PET-MAD, with every mass set to 25 u, under restraints that keep the channel whole, its back bonds free of anions, the anions apart and the film unpolarised. Then r²SCAN relaxed it for up to about eight steps at one k-point, with the channel's inner planes held, and lined up the two sides by the potentials at their atoms. The insulator's edges are medians over 6 cells of the glass alone, which PET-MAD quenched and r²SCAN relaxed. They are from PBE0 with 1/ε∞ of exact exchange, in one snapshot of PET-MAD's zero-point and 300 K vibrations. The channel's edges are HSE06's at r²SCAN's lattice, with the valence edge raised as spin–orbit coupling raises r²SCAN's. The code is our DFT code, but for the channel's lattice and spin–orbit shift and the glass's ε∞, which are VASP's.", "check_against_measurements": {"summary": "This method failed its check, against internal photoemission from one group on 12 channels and photoemission from seven groups on silicon. Between channels, a change in the insulator's conduction edge over the channel's valence edge was 0.68 eV off (root mean square), where 0.5 was allowed and predicting no change gives 0.70. A change of insulator was 0.69 eV off for electrons, against 0.64, and 0.87 for holes, against 0.92. Without silica, both were about twice as far off as predicting no change. Against internal photoemission, the conduction edges of insulators other than silica lay 0.5 eV too low on silicon, on average, and 0.5 eV too high on germanium. Barriers for holes were 0.7 eV too high on average, and Al₂O₃'s and HfO₂'s on silicon 0.9 to 2.3 eV too high. Nine of the alloy channels weren't compared, SiGe among them. The channel's gap, which the barrier for electrons subtracts, is unchecked, as are the density, the permittivity and the bonds.", "properties": {}}, "caveats": ["The potential feels no long-range field, and it sets where the ions near the interface end up, and so the interface's dipole. Melting eight pairs again in r²SCAN moved their mean barriers by up to 0.7 eV, and the standard errors leave that out.", "A stack has a gap if r²SCAN gives it over 0.3 eV at its one k-point. The others are averaged in, and the mean is unsound if they are the majority.", "By our own rule, a cell is partly crystallised if its cations' strongest Bragg peak is over half a perfect crystal's. Glassy ones have 0.15 to 0.4 of it, and some lie between.", "The hybrid's gaps of these glasses can miss those of real films by about 2 eV either way. Silica's is 9.9 eV against a measured 8.9 (Afanas'ev and Stesmans, 2000)."], "against_photoemission": "This very pair wasn't compared. In the check's Y₂O₃ on Si, the insulator's conduction edge over the channel's valence edge is 0.13 eV below the median of 2 series of measurements (whose values span 0.4 eV), and the barrier for holes is 0.14 eV below the median of 2 series of measurements (whose values span 0.8 eV). This design may miss by another amount.", "this_stack": {"electron_barrier_ev": 1.782, "hole_barrier_ev": 3.141, "r2scan_gap_at_one_k_point_ev": 1.161}, "mean_of_all_stacks": {"electron_barrier_ev": 1.748, "hole_barrier_ev": 3.175, "percent_with_a_gap": 100.0}, "partly_crystallised": false, "strongest_bragg_peak_of_the_cations": 0.358, "mean_atom_of_the_channel_faces": {"bonds_to_insulator_anions": 2.0, "bonds_to_insulator_cations": 0.0, "bonds_along_the_face": 0.0, "share_with_under_four_bonds": 0.0}, "largest_force_left_ev_angstrom": 0.748, "quench_ps": 13.8, "structure_from_learned_potential": {"lattice_angstrom": [[10.99, 0.0, 0.0], [0.0, 10.99, 0.0], [0.0, 0.0, 30.48]], "sites_fractional": [["Si", 0.9835, 0.9861, 0.4526], ["Si", 0.2814, 0.2742, 0.4494], ["Si", 0.0325, 0.5258, 0.4564], ["Si", 0.2327, 0.7367, 0.449], ["Si", 0.5176, 0.0164, 0.4436], ["Si", 0.7322, 0.224, 0.4531], ["Si", 0.4739, 0.4927, 0.4584], ["Si", 0.7789, 0.7771, 0.4575], ["Ge", 0.1288, 0.3803, 0.408], ["Si", 0.3797, 0.1324, 0.4031], ["Ge", 0.1201, 0.8758, 0.4061], ["Si", 0.3769, 0.6263, 0.4072], ["Ge", 0.6241, 0.3818, 0.4135], ["Si", 0.8784, 0.1275, 0.4072], ["Ge", 0.6323, 0.8669, 0.4065], ["Si", 0.8834, 0.631, 0.4123], ["Si", 0.0018, 0.2528, 0.3622], ["Ge", 0.2504, 0.0025, 0.3607], ["Si", 0.9975, 0.7483, 0.3611], ["Ge", 0.2531, 0.5031, 0.36], ["Si", 0.5068, 0.2577, 0.361], ["Ge", 0.7539, 0.0021, 0.3603], ["Si", 0.5, 0.7486, 0.3612], ["Ge", 0.7539, 0.504, 0.3651], ["Si", 0.1236, 0.1264, 0.3155], ["Si", 0.3764, 0.3736, 0.3155], ["Si", 0.1236, 0.6264, 0.3155], ["Si", 0.3764, 0.8736, 0.3155], ["Si", 0.6236, 0.1264, 0.3155], ["Si", 0.8764, 0.3736, 0.3155], ["Si", 0.6236, 0.6264, 0.3155], ["Si", 0.8764, 0.8736, 0.3155], ["Si", 0.9986, 0.0014, 0.2714], ["Si", 0.2514, 0.2486, 0.2714], ["Si", 0.9986, 0.5014, 0.2714], ["Si", 0.2514, 0.7486, 0.2714], ["Si", 0.4986, 0.0014, 0.2714], ["Si", 0.7514, 0.2486, 0.2714], ["Si", 0.4986, 0.5014, 0.2714], ["Si", 0.7514, 0.7486, 0.2714], ["Ge", 0.1236, 0.3736, 0.2264], ["Si", 0.3764, 0.1264, 0.2264], ["Ge", 0.1236, 0.8736, 0.2264], ["Si", 0.3764, 0.6264, 0.2264], ["Ge", 0.6236, 0.3736, 0.2264], ["Si", 0.8764, 0.1264, 0.2264], ["Ge", 0.6236, 0.8736, 0.2264], ["Si", 0.8764, 0.6264, 0.2264], ["Si", 0.9986, 0.2486, 0.1803], ["Ge", 0.2514, 0.0014, 0.1803], ["Si", 0.9986, 0.7486, 0.1803], ["Ge", 0.2514, 0.5014, 0.1803], ["Si", 0.4986, 0.2486, 0.1803], ["Ge", 0.7514, 0.0014, 0.1803], ["Si", 0.4986, 0.7486, 0.1803], ["Ge", 0.7514, 0.5014, 0.1803], ["Si", 0.1236, 0.1264, 0.1352], ["Si", 0.3764, 0.3736, 0.1352], ["Si", 0.1236, 0.6264, 0.1352], ["Si", 0.3764, 0.8736, 0.1352], ["Si", 0.6236, 0.1264, 0.1352], ["Si", 0.8764, 0.3736, 0.1352], ["Si", 0.6236, 0.6264, 0.1352], ["Si", 0.8764, 0.8736, 0.1352], ["Si", 0.9964, 0.0026, 0.0898], ["Si", 0.2464, 0.2526, 0.0904], ["Si", 0.9967, 0.5016, 0.0897], ["Si", 0.2518, 0.749, 0.0916], ["Si", 0.5046, 0.9952, 0.092], ["Si", 0.7527, 0.2458, 0.0912], ["Si", 0.4978, 0.5012, 0.0908], ["Si", 0.7526, 0.7469, 0.0886], ["Ge", 0.1175, 0.3745, 0.0426], ["Si", 0.3756, 0.121, 0.0515], ["Ge", 0.1173, 0.8676, 0.0472], ["Si", 0.3797, 0.6305, 0.0462], ["Ge", 0.6165, 0.3645, 0.0479], ["Si", 0.8733, 0.125, 0.0431], ["Ge", 0.6242, 0.8692, 0.0429], ["Si", 0.8775, 0.6253, 0.0416], ["Si", 0.9673, 0.2692, 0.9973], ["Ge", 0.2649, 0.9843, 0.0051], ["Si", 0.0228, 0.7314, 0.9976], ["Ge", 0.2387, 0.5251, 0.9992], ["Si", 0.5099, 0.2187, 0.0055], ["Ge", 0.7357, 0.0111, 0.9937], ["Si", 0.4776, 0.7687, 0.9981], ["Ge", 0.7537, 0.4735, 0.9997], ["O", 0.5102, 0.1141, 0.7884], ["O", 0.461, 0.7802, 0.6746], ["O", 0.3653, 0.9305, 0.7472], ["Y", 0.8984, 0.0051, 0.7227], ["O", 0.387, 0.4158, 0.6444], ["Y", 0.2306, 0.2964, 0.8279], ["O", 0.4449, 0.2657, 0.9618], ["O", 0.7727, 0.2338, 0.5037], ["O", 0.1279, 0.3601, 0.8872], ["O", 0.4725, 0.6109, 0.7408], ["Y", 0.2606, 0.0185, 0.522], ["O", 0.9762, 0.5575, 0.6421], ["O", 0.0278, 0.2213, 0.9523], ["O", 0.2819, 0.6382, 0.7984], ["O", 0.2188, 0.2422, 0.7588], ["Y", 0.1904, 0.7024, 0.5525], ["O", 0.1183, 0.4318, 0.7954], ["O", 0.3744, 0.382, 0.4675], ["O", 0.5117, 0.2863, 0.5718], ["O", 0.4409, 0.966, 0.9147], ["O", 0.2068, 0.2171, 0.588], ["O", 0.7564, 0.7739, 0.6559], ["O", 0.1035, 0.7336, 0.7393], ["Y", 0.5921, 0.0922, 0.9055], ["O", 0.7471, 0.0005, 0.9367], ["O", 0.6108, 0.2747, 0.8748], ["O", 0.616, 0.1232, 0.4607], ["Y", 0.6036, 0.3062, 0.8029], ["Y", 0.9006, 0.1217, 0.5458], ["Y", 0.514, 0.7806, 0.8847], ["Y", 0.066, 0.1882, 0.6377], ["Y", 0.532, 0.4645, 0.5967], ["O", 0.4688, 0.9693, 0.4915], ["Y", 0.9287, 0.6834, 0.6955], ["O", 0.6666, 0.3837, 0.644], ["Ta", 0.4575, 0.5793, 0.8031], ["O", 0.6123, 0.126, 0.9856], ["O", 0.947, 0.8971, 0.8572], ["Y", 0.3549, 0.3697, 0.718], ["Y", 0.3067, 0.729, 0.717], ["O", 0.0918, 0.9933, 0.7768], ["O", 0.354, 0.2647, 0.8831], ["O", 0.2836, 0.8054, 0.493], ["O", 0.1907, 0.5131, 0.5729], ["O", 0.4071, 0.404, 0.7979], ["Y", 0.1819, 0.5182, 0.6457], ["Y", 0.7837, 0.7267, 0.5797], ["Ta", 0.7629, 0.5659, 0.8976], ["Y", 0.6238, 0.7289, 0.712], ["O", 0.3727, 0.1795, 0.6935], ["Y", 0.2218, 0.069, 0.7247], ["O", 0.7343, 0.5431, 0.7119], ["O", 0.04, 0.038, 0.4984], ["O", 0.8642, 0.3649, 0.977], ["Ta", 0.4805, 0.9427, 0.795], ["O", 0.9943, 0.7749, 0.5851], ["O", 0.7211, 0.7413, 0.5044], ["Ta", 0.1151, 0.6016, 0.7803], ["O", 0.7305, 0.0652, 0.5711], ["O", 0.9845, 0.8731, 0.6772], ["O", 0.1584, 0.0727, 0.8645], ["Ta", 0.7258, 0.3746, 0.7037], ["O", 0.3528, 0.9331, 0.8386], ["O", 0.9756, 0.5321, 0.7425], ["Ta", 0.0811, 0.8863, 0.6245], ["O", 0.202, 0.8987, 0.5737], ["O", 0.1469, 0.3408, 0.675], ["O", 0.8789, 0.3289, 0.6793], ["Ta", 0.0069, 0.0362, 0.8256], ["Y", 0.6942, 0.9641, 0.6303], ["Y", 0.8182, 0.5437, 0.787], ["O", 0.5331, 0.7206, 0.953], ["O", 0.2119, 0.8193, 0.9012], ["Y", 0.8539, 0.4278, 0.6131], ["O", 0.8136, 0.4504, 0.8574], ["Y", 0.5732, 0.1278, 0.5376], ["O", 0.3831, 0.7162, 0.5711], ["O", 0.9662, 0.2863, 0.5797], ["O", 0.9099, 0.5901, 0.9208], ["Y", 0.3814, 0.1985, 0.6204], ["O", 0.365, 0.8624, 0.991], ["O", 0.7399, 0.0716, 0.6895], ["O", 0.5096, 0.7576, 0.8103], ["O", 0.5757, 0.2998, 0.726], ["O", 0.3025, 0.4583, 0.9523], ["O", 0.7893, 0.3458, 0.7648], ["O", 0.5047, 0.5621, 0.5034], ["O", 0.0006, 0.454, 0.5002], ["Y", 0.4761, 0.4053, 0.9083], ["O", 0.516, 0.0299, 0.6449], ["Y", 0.9505, 0.3168, 0.8907], ["O", 0.977, 0.2052, 0.8336], ["Y", 0.1356, 0.3503, 0.5415], ["O", 0.6071, 0.8316, 0.5796], ["O", 0.8757, 0.8891, 0.4675], ["Y", 0.0367, 0.3321, 0.7353], ["O", 0.4046, 0.0496, 0.568], ["O", 0.0284, 0.1387, 0.7081], ["O", 0.4702, 0.5796, 0.8694], ["O", 0.2, 0.7477, 0.6439], ["O", 0.1984, 0.0094, 0.6525], ["Ta", 0.2756, 0.9701, 0.8941], ["Y", 0.0289, 0.744, 0.8927], ["O", 0.2367, 0.5407, 0.7162], ["Y", 0.3907, 0.8748, 0.6174], ["O", 0.721, 0.549, 0.5822], ["Y", 0.51, 0.7637, 0.5208], ["O", 0.7186, 0.711, 0.8698], ["O", 0.0053, 0.647, 0.8256], ["O", 0.9796, 0.026, 0.6047], ["O", 0.6739, 0.4932, 0.9454], ["O", 0.2322, 0.2129, 0.4945], ["O", 0.1248, 0.6327, 0.9794], ["O", 0.6219, 0.5115, 0.8028], ["O", 0.6052, 0.9494, 0.8491], ["O", 0.2364, 0.0542, 0.9523], ["Y", 0.55, 0.0945, 0.7126], ["O", 0.8524, 0.0221, 0.7927], ["Y", 0.7612, 0.8584, 0.8155], ["Y", 0.2316, 0.2669, 0.9385], ["O", 0.1354, 0.6354, 0.4721], ["O", 0.615, 0.9098, 0.7535], ["O", 0.9726, 0.8084, 0.9574], ["O", 0.8007, 0.7365, 0.7596]]}, "structure_after_r2scan": {"lattice_angstrom": [[10.99, 0.0, 0.0], [0.0, 10.99, 0.0], [0.0, 0.0, 30.48]], "sites_fractional": [["Si", 0.9779, 0.981, 0.4527], ["Si", 0.2746, 0.2728, 0.4461], ["Si", 0.0241, 0.5216, 0.4516], ["Si", 0.2288, 0.7274, 0.4465], ["Si", 0.5056, 0.0166, 0.4473], ["Si", 0.7248, 0.2152, 0.4557], ["Si", 0.4707, 0.4857, 0.4557], ["Si", 0.7691, 0.7759, 0.4551], ["Ge", 0.1235, 0.3775, 0.4051], ["Si", 0.3771, 0.1302, 0.4027], ["Ge", 0.1186, 0.8744, 0.4066], ["Si", 0.3755, 0.6219, 0.4052], ["Ge", 0.624, 0.3748, 0.4142], ["Si", 0.8731, 0.1246, 0.4085], ["Ge", 0.6214, 0.8696, 0.4076], ["Si", 0.8762, 0.6311, 0.4104], ["Si", 0.9966, 0.2483, 0.3615], ["Ge", 0.2489, 0.0006, 0.3604], ["Si", 0.996, 0.7479, 0.3606], ["Ge", 0.2509, 0.5003, 0.3585], ["Si", 0.5057, 0.255, 0.3609], ["Ge", 0.7498, 0.0001, 0.3608], ["Si", 0.498, 0.7477, 0.3606], ["Ge", 0.7505, 0.5007, 0.3642], ["Si", 0.1236, 0.1264, 0.3155], ["Si", 0.3764, 0.3736, 0.3155], ["Si", 0.1236, 0.6264, 0.3155], ["Si", 0.3764, 0.8736, 0.3155], ["Si", 0.6236, 0.1264, 0.3155], ["Si", 0.8764, 0.3736, 0.3155], ["Si", 0.6236, 0.6264, 0.3155], ["Si", 0.8764, 0.8736, 0.3155], ["Si", 0.9986, 0.0014, 0.2714], ["Si", 0.2514, 0.2486, 0.2714], ["Si", 0.9986, 0.5014, 0.2714], ["Si", 0.2514, 0.7486, 0.2714], ["Si", 0.4986, 0.0014, 0.2714], ["Si", 0.7514, 0.2486, 0.2714], ["Si", 0.4986, 0.5014, 0.2714], ["Si", 0.7514, 0.7486, 0.2714], ["Ge", 0.1236, 0.3736, 0.2264], ["Si", 0.3764, 0.1264, 0.2264], ["Ge", 0.1236, 0.8736, 0.2264], ["Si", 0.3764, 0.6264, 0.2264], ["Ge", 0.6236, 0.3736, 0.2264], ["Si", 0.8764, 0.1264, 0.2264], ["Ge", 0.6236, 0.8736, 0.2264], ["Si", 0.8764, 0.6264, 0.2264], ["Si", 0.9986, 0.2486, 0.1803], ["Ge", 0.2514, 0.0014, 0.1803], ["Si", 0.9986, 0.7486, 0.1803], ["Ge", 0.2514, 0.5014, 0.1803], ["Si", 0.4986, 0.2486, 0.1803], ["Ge", 0.7514, 0.0014, 0.1803], ["Si", 0.4986, 0.7486, 0.1803], ["Ge", 0.7514, 0.5014, 0.1803], ["Si", 0.1236, 0.1264, 0.1352], ["Si", 0.3764, 0.3736, 0.1352], ["Si", 0.1236, 0.6264, 0.1352], ["Si", 0.3764, 0.8736, 0.1352], ["Si", 0.6236, 0.1264, 0.1352], ["Si", 0.8764, 0.3736, 0.1352], ["Si", 0.6236, 0.6264, 0.1352], ["Si", 0.8764, 0.8736, 0.1352], ["Si", 0.9971, 0.0019, 0.0901], ["Si", 0.2482, 0.2514, 0.0905], ["Si", 0.9974, 0.5013, 0.0901], ["Si", 0.2524, 0.749, 0.0909], ["Si", 0.5045, 0.9958, 0.092], ["Si", 0.7516, 0.2473, 0.0913], ["Si", 0.4973, 0.5012, 0.0906], ["Si", 0.7513, 0.7483, 0.0887], ["Ge", 0.121, 0.3761, 0.0433], ["Si", 0.3786, 0.1225, 0.0506], ["Ge", 0.1192, 0.8707, 0.0463], ["Si", 0.3786, 0.6274, 0.0448], ["Ge", 0.6159, 0.3655, 0.0473], ["Si", 0.8727, 0.1252, 0.044], ["Ge", 0.6234, 0.871, 0.0426], ["Si", 0.8768, 0.6255, 0.0424], ["Si", 0.9716, 0.2696, 0.0008], ["Ge", 0.2713, 0.9829, 0.0047], ["Si", 0.0207, 0.7316, 0.9988], ["Ge", 0.2362, 0.5241, 0.9972], ["Si", 0.51, 0.2228, 0.0037], ["Ge", 0.7316, 0.0173, 0.9951], ["Si", 0.4791, 0.7662, 0.9983], ["Ge", 0.7566, 0.4731, 0.0007], ["O", 0.5202, 0.1038, 0.7851], ["O", 0.4514, 0.7414, 0.6756], ["O", 0.3676, 0.9232, 0.7453], ["Y", 0.925, 0.0433, 0.7309], ["O", 0.409, 0.4255, 0.6402], ["Y", 0.2403, 0.2857, 0.8237], ["O", 0.4379, 0.2825, 0.9636], ["O", 0.7671, 0.2246, 0.5062], ["O", 0.1253, 0.3391, 0.8814], ["O", 0.4715, 0.5795, 0.7411], ["Y", 0.2501, 0.0389, 0.5325], ["O", 0.0089, 0.5424, 0.6504], ["O", 0.0321, 0.2236, 0.9555], ["O", 0.2858, 0.6204, 0.798], ["O", 0.2576, 0.2625, 0.7505], ["Y", 0.1748, 0.7061, 0.5489], ["O", 0.1196, 0.4203, 0.7932], ["O", 0.366, 0.3808, 0.4641], ["O", 0.5071, 0.2713, 0.57], ["O", 0.4519, 0.9635, 0.9132], ["O", 0.1921, 0.1884, 0.5764], ["O", 0.7588, 0.7577, 0.6542], ["O", 0.1106, 0.731, 0.7455], ["Y", 0.6102, 0.0781, 0.9012], ["O", 0.7508, 0.9889, 0.9395], ["O", 0.6111, 0.2633, 0.8734], ["O", 0.6097, 0.1161, 0.4645], ["Y", 0.6123, 0.2911, 0.8015], ["Y", 0.8947, 0.1139, 0.5464], ["Y", 0.5178, 0.7741, 0.8847], ["Y", 0.0583, 0.1883, 0.6359], ["Y", 0.5596, 0.4444, 0.5941], ["O", 0.452, 0.9742, 0.4953], ["Y", 0.9526, 0.6901, 0.6954], ["O", 0.6899, 0.3574, 0.6405], ["Ta", 0.466, 0.566, 0.8051], ["O", 0.6123, 0.1337, 0.9814], ["O", 0.9519, 0.879, 0.8569], ["Y", 0.3914, 0.3782, 0.7133], ["Y", 0.3109, 0.7153, 0.7245], ["O", 0.0865, 0.0472, 0.7828], ["O", 0.352, 0.2445, 0.8822], ["O", 0.2845, 0.7851, 0.4915], ["O", 0.1686, 0.5128, 0.568], ["O", 0.4174, 0.3926, 0.8074], ["Y", 0.2115, 0.5285, 0.6386], ["Y", 0.7671, 0.732, 0.5767], ["Ta", 0.7686, 0.5651, 0.8978], ["Y", 0.6304, 0.7095, 0.7085], ["O", 0.3937, 0.1671, 0.6852], ["Y", 0.2381, 0.0806, 0.7231], ["O", 0.7385, 0.5116, 0.7103], ["O", 0.0314, 0.0342, 0.4988], ["O", 0.8681, 0.364, 0.9793], ["Ta", 0.4857, 0.9344, 0.7928], ["O", 0.9691, 0.78, 0.5922], ["O", 0.7063, 0.7369, 0.5007], ["Ta", 0.1139, 0.5943, 0.7857], ["O", 0.7357, 0.0274, 0.5718], ["O", 0.9598, 0.8981, 0.6808], ["O", 0.1512, 0.0666, 0.8684], ["Ta", 0.7443, 0.3411, 0.7016], ["O", 0.3551, 0.9423, 0.836], ["O", 0.9837, 0.5364, 0.7437], ["Ta", 0.0771, 0.8877, 0.6277], ["O", 0.174, 0.8976, 0.5732], ["O", 0.188, 0.3314, 0.6549], ["O", 0.9072, 0.3256, 0.6769], ["Ta", 0.994, 0.0348, 0.8348], ["Y", 0.7706, 0.9653, 0.641], ["Y", 0.8191, 0.5214, 0.7829], ["O", 0.5377, 0.7196, 0.9534], ["O", 0.2275, 0.8177, 0.9011], ["Y", 0.8737, 0.4372, 0.6156], ["O", 0.8104, 0.4472, 0.8575], ["Y", 0.5715, 0.0998, 0.5451], ["O", 0.3568, 0.7076, 0.5724], ["O", 0.9611, 0.2875, 0.5782], ["O", 0.9191, 0.5811, 0.9199], ["Y", 0.3565, 0.2199, 0.6179], ["O", 0.3675, 0.8598, 0.9896], ["O", 0.7629, 0.1097, 0.6942], ["O", 0.5017, 0.7474, 0.8089], ["O", 0.5814, 0.2923, 0.7246], ["O", 0.2824, 0.4581, 0.9477], ["O", 0.7939, 0.322, 0.7642], ["O", 0.5019, 0.5497, 0.5018], ["O", 0.99, 0.4453, 0.4942], ["Y", 0.4753, 0.388, 0.9025], ["O", 0.5764, 0.9722, 0.6525], ["Y", 0.9463, 0.3251, 0.8971], ["O", 0.9158, 0.1691, 0.8591], ["Y", 0.119, 0.348, 0.537], ["O", 0.5825, 0.8063, 0.5751], ["O", 0.8698, 0.8835, 0.4672], ["Y", 0.0855, 0.3676, 0.7206], ["O", 0.4038, 0.0414, 0.5797], ["O", 0.0579, 0.1666, 0.7082], ["O", 0.4789, 0.5734, 0.871], ["O", 0.1636, 0.7508, 0.6522], ["O", 0.1814, 0.0169, 0.6534], ["Ta", 0.2847, 0.9713, 0.8932], ["Y", 0.041, 0.7396, 0.8969], ["O", 0.2348, 0.5217, 0.7124], ["Y", 0.4367, 0.859, 0.619], ["O", 0.7346, 0.5459, 0.5826], ["Y", 0.4857, 0.7465, 0.5182], ["O", 0.7195, 0.7077, 0.8696], ["O", 0.0129, 0.6359, 0.8322], ["O", 0.9592, 0.0309, 0.6086], ["O", 0.6829, 0.4922, 0.946], ["O", 0.2207, 0.2131, 0.4905], ["O", 0.1239, 0.6368, 0.9789], ["O", 0.6269, 0.5001, 0.802], ["O", 0.6105, 0.9359, 0.846], ["O", 0.2434, 0.0518, 0.952], ["Y", 0.565, 0.0831, 0.7095], ["O", 0.8508, 0.0101, 0.7952], ["Y", 0.7663, 0.8405, 0.8116], ["Y", 0.2283, 0.2614, 0.9366], ["O", 0.127, 0.6286, 0.4682], ["O", 0.618, 0.8924, 0.7515], ["O", 0.9686, 0.8071, 0.9585], ["O", 0.8001, 0.7136, 0.7576]]}, "definitions": "The barrier for holes is the channel's valence edge less the insulator's, and that for electrons is the insulator's conduction edge less the channel's. By our own rule, the glass's valence edge passes over one filled level for every 20 anions, which in oxides usually puts it 0.2 to 0.7 eV under the highest, and with nitrogen can put it further. Its conduction edge passes over up to as many empty levels that are spread over fewer than ten atoms.", "run_times": ["r²SCAN and HSE06 on the channel's crystal in our DFT code (8 atoms): 120 s on 16 vCPUs (Intel Xeon).", "melt, quench and vibrations of the glass with PET-MAD, 6 runs (97 atoms): 1,615 to 3,636 s each on 4 vCPUs (AMD EPYC).", "r²SCAN relaxation of the glass in our DFT code, 6 runs (97 atoms): 122 to 611 s each on 16 vCPUs (AMD EPYC, Intel Xeon).", "levels of the glass in our DFT code, once with HSE06 and twice with dielectric-dependent PBE0, 6 runs (97 atoms): 213 to 469 s each on 16 vCPUs (AMD EPYC, Intel Xeon).", "melt and quench of the insulator on the channel with PET-MAD, 10 runs (212 atoms): 648 to 1,425 s each on 16 vCPUs (AMD EPYC, Intel Xeon).", "r²SCAN relaxation of the stack in our DFT code, 10 runs (212 atoms): 119 to 615 s each on 16 vCPUs (AMD EPYC, Intel Xeon)."]}